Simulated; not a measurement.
{"material": "W(110) on CaWO₄(001) (scheelite structure)", "family": "metal films on oxides and halides", "design": {"metal": "W(110)", "substrate": "CaWO4(001)"}, "interface": "W(110) on CaWO₄(001) (scheelite structure)", "metal_structure": "bcc", "model": "A clean film on a clean face, at 0 K. It is strained to a common cell with at least six of its atoms to a layer, and never to a smaller one or a multiple of that, even where the two lattices match, so it usually meets the face at many different sites. The work of adhesion is the work to part them, or twice the metal's surface energy if that is less. The contact angle follows from it by the Young–Dupré equation.", "method": "r²SCAN+rVV10 with PAW at 450 eV, in the DFT code. The learned potential PET-MAD searched for the face's reconstruction and the film's placing, and DFT relaxed the lowest that it found, with the ceramic's lower half held and the film's outer layers rigid. There is no dipole correction. Each material's crystal and surface energy, and an insulator's band edges, were calculated once beforehand, and aren't among this design's timed runs.", "check_against_measurements": {"summary": "The work of adhesion was compared with published wetting, mostly read at second hand (Harding 1970, Ogino 1973, Li 1992, Gladkikh 2015, and others). Nearly all is of liquid drops, whose works were divided by 0.78, the median ratio of the liquids' measured tensions to the calculated surface energies. On 46 pairs, changes were 0.73 J/m² off, against 0.84 for predicting none, but changes of substrate alone were no better than predicting none, and Fe, Co and Ni on silica came out about 1 J/m² too low. So the least change is supported only for a change of metal. A single contact angle, fitted to all pairs, does better, at 0.60. Pairs that reacted in the laboratory were left out, though some are allowed here, such as Ti on MgO. The angle was not scored, and the height and the barrier are unchecked. Three pairs that were found later, on Y₂O₃ and BaTiO₃, were missed by 0.4 to 0.6 J/m², and leave those figures nearly as they are. Only 16 of the listed crystals were compared, so the rest are unchecked, as are films of Sb, Bi and compounds.", "properties": {"work of adhesion": {"bar": "missed, with an error in a change of 0.73 J/m² where at most 0.45 was allowed, and 73% of signs right where 80% were needed", "least_change_taken_as_resolved": "0.8 J/m²"}}, "failed": {"a work of adhesion's change between two substrates": "an error in a change of 0.68 J/m², against a bar of 0.45 and 0.60 for predicting no change"}}, "warnings": ["There is no Hubbard U, and no spin unless the metal is a magnet, so electrons that pass to the oxide's cations are poorly described."], "work_of_adhesion_J_per_m2": 1.53, "work_to_part_J_per_m2": 1.53, "work_to_part_before_sides_relax_J_per_m2": 2.58, "work_to_part_by_PET_MAD_J_per_m2": 0.99, "contact_angle_degrees": 128, "metal_surface_energy_J_per_m2": 3.91, "ceramic_surface_energy_mean_of_both_faces_J_per_m2": 0.75, "first_layer_above_highest_ceramic_atom_angstrom": 1.68, "first_layer_to_nearest_ceramic_atom": {"W–O": {"least_angstrom": 2.04, "mean_angstrom": 2.36}, "W–Ca": {"least_angstrom": 3.23, "mean_angstrom": 3.65}, "W–W": {"least_angstrom": 2.84, "mean_angstrom": 3.29}}, "in_the_top_angstrom_of_a_cell_of_the_bare_face": "2 O", "area_angstrom2": 81.6, "film_principal_strains": [0.0105, -0.0473], "angle_as_laid_between_film_shortest_in_plane_bond_and_face_shortest_repeat_degrees": 0.0, "k_mesh": [5, 2, 1], "electron_barrier_with_HSE06_edges_eV": 1.35, "ceramic_HSE06_gap_on_its_mesh_eV": 5.69, "barrier_range_over_the_middle_atoms_eV": 0.5, "barrier_definition": "The bulk's HSE06 conduction edge, lined up on the electrostatic potential at the slab's middle atoms, less the slab's r²SCAN+rVV10 Fermi level. The range is the span of those atoms' line-ups. That span is between single sites of a thin, relaxed slab, and isn't the mean's error. In 173 test designs the innermost atoms alone moved the mean by at most about 0.25 eV.", "bulk_HSE06_and_r2SCAN_edges_seconds_on_16_CPUs": 57, "crystals": ["CaWO₄ is indexed in I41/a, with a = 5.217 Å, c = 11.261 Å, as DFT relaxed it. It started from the Crystallography Open Database's entry 9009627, which PET-MAD relaxed first."], "structure_relaxed_by_PET_MAD": {"cell_angstrom": [[5.217, 0.0, 0.0], [0.0, 15.65, 0.0], [0.0, 0.0, 30.279]], "elements": ["O", "O", "O", "O", "O", "O", "Ca", "Ca", "Ca", "W", "W", "W", "O", "O", "O", "O", "O", "O", "O", "O", "O", "O", "O", "O", "Ca", "Ca", "Ca", "W", "W", "W", "O", "O", "O", "O", "O", "O", "O", "O", "O", "O", "O", "O", "Ca", "Ca", "Ca", "W", "W", "W", "O", "O", "O", "O", "O", "O", "O", "O", "O", "O", "O", "O", "Ca", "Ca", "Ca", "W", "W", "W", "O", "O", "O", "O", "O", "O", "W", "W", "W", "W", "W", "W", "W", "W", "W", "W", "W", "W", "W", "W", "W", "W", "W", "W", "W", "W", "W", "W", "W", "W", "W", "W", "W", "W", "W", "W", "W", "W", "W", "W", "W", "W", "W", "W", "W", "W", "W", "W", "W", "W", "W", "W", "W", "W"], "positions_angstrom": [[4.069, 0.885, 5.5], [4.069, 6.101, 5.5], [4.069, 11.318, 5.5], [1.153, 4.341, 5.501], [1.153, 9.557, 5.501], [1.153, 14.774, 5.501], [2.61, 2.612, 6.505], [2.61, 7.829, 6.505], [2.61, 13.045, 6.505], [0.002, 0.004, 6.503], [0.002, 5.221, 6.503], [0.002, 10.437, 6.503], [4.304, 3.931, 7.402], [4.304, 9.147, 7.402], [4.304, 14.364, 7.402], [0.915, 1.295, 7.402], [0.915, 6.512, 7.402], [0.915, 11.728, 7.402], [3.473, 1.25, 8.287], [3.473, 6.466, 8.287], [3.473, 11.683, 8.287], [1.745, 3.975, 8.285], [1.745, 9.191, 8.285], [1.745, 14.408, 8.285], [0.001, 2.611, 9.237], [0.001, 7.827, 9.237], [0.001, 13.044, 9.237], [2.61, 0.003, 9.245], [2.61, 5.219, 9.245], [2.61, 10.436, 9.245], [3.867, 4.403, 10.221], [3.867, 9.62, 10.221], [3.867, 14.836, 10.221], [1.349, 0.814, 10.221], [1.349, 6.03, 10.221], [1.349, 11.247, 10.221], [1.305, 3.428, 11.176], [1.301, 8.644, 11.173], [1.28, 13.852, 11.172], [3.918, 1.785, 11.165], [3.911, 7.006, 11.175], [3.933, 12.227, 11.169], [-0.01, -0.013, 12.108], [0.001, 5.218, 12.057], [0.008, 10.444, 12.108], [2.619, 2.609, 12.07], [2.601, 7.821, 12.078], [2.608, 13.04, 12.057], [1.834, 1.342, 13.052], [1.786, 6.545, 13.024], [1.852, 11.762, 13.04], [3.441, 3.878, 13.022], [3.392, 9.09, 13.055], [3.366, 14.321, 13.034], [0.909, 3.728, 14.387], [0.792, 9.074, 14.355], [0.728, 14.321, 14.383], [4.452, 1.328, 14.356], [4.308, 6.696, 14.375], [4.49, 11.75, 14.377], [2.563, 0.023, 14.84], [2.619, 5.203, 14.796], [2.661, 10.402, 14.846], [-0.004, 2.566, 15.393], [0.019, 7.842, 15.387], [-0.004, 13.037, 15.383], [1.387, 1.536, 16.262], [1.349, 6.664, 15.903], [1.551, 12.063, 15.876], [3.851, 3.711, 15.91], [3.851, 8.883, 16.256], [3.637, 13.987, 15.854], [6.145, 14.337, 18.176], [6.905, 11.714, 17.828], [3.547, 14.304, 17.812], [4.302, 11.684, 18.179], [5.222, 9.107, 18.01], [6.108, 6.513, 17.902], [6.912, 3.899, 18.14], [7.795, 9.151, 18.012], [3.53, 6.47, 18.148], [4.333, 3.857, 17.912], [5.225, 16.916, 18.011], [7.87, 16.87, 18.016], [6.995, 15.62, 20.278], [7.834, 13.009, 20.276], [4.367, 15.624, 20.292], [5.226, 13.01, 20.272], [6.084, 10.392, 20.29], [6.947, 7.807, 20.261], [7.83, 5.184, 20.252], [3.456, 10.399, 20.279], [4.356, 7.783, 20.263], [5.224, 5.184, 20.301], [6.093, 2.586, 20.263], [3.503, 2.56, 20.261], [6.093, 14.313, 22.544], [6.962, 11.705, 22.544], [3.485, 14.313, 22.544], [4.354, 11.705, 22.544], [5.224, 9.097, 22.544], [6.093, 6.488, 22.544], [6.962, 3.88, 22.544], [7.832, 9.097, 22.544], [3.485, 6.488, 22.544], [4.354, 3.88, 22.544], [5.224, 16.921, 22.544], [7.832, 16.921, 22.544], [6.962, 15.617, 24.779], [7.832, 13.009, 24.779], [4.354, 15.617, 24.779], [5.224, 13.009, 24.779], [6.093, 10.401, 24.779], [6.962, 7.792, 24.779], [7.832, 5.184, 24.779], [3.485, 10.401, 24.779], [4.354, 7.792, 24.779], [5.224, 5.184, 24.779], [6.093, 2.576, 24.779], [3.485, 2.576, 24.779]]}, "structure_relaxed_by_DFT": {"cell_angstrom": [[5.217, 0.0, 0.0], [0.0, 15.65, 0.0], [0.0, 0.0, 30.279]], "elements": ["O", "O", "O", "O", "O", "O", "Ca", "Ca", "Ca", "W", "W", "W", "O", "O", "O", "O", "O", "O", "O", "O", "O", "O", "O", "O", "Ca", "Ca", "Ca", "W", "W", "W", "O", "O", "O", "O", "O", "O", "O", "O", "O", "O", "O", "O", "Ca", "Ca", "Ca", "W", "W", "W", "O", "O", "O", "O", "O", "O", "O", "O", "O", "O", "O", "O", "Ca", "Ca", "Ca", "W", "W", "W", "O", "O", "O", "O", "O", "O", "W", "W", "W", "W", "W", "W", "W", "W", "W", "W", "W", "W", "W", "W", "W", "W", "W", "W", "W", "W", "W", "W", "W", "W", "W", "W", "W", "W", "W", "W", "W", "W", "W", "W", "W", "W", "W", "W", "W", "W", "W", "W", "W", "W", "W", "W", "W", "W"], "positions_angstrom": [[4.069, 0.885, 5.5], [4.069, 6.101, 5.5], [4.069, 11.318, 5.5], [1.153, 4.341, 5.501], [1.153, 9.557, 5.501], [1.153, 14.774, 5.501], [2.61, 2.612, 6.505], [2.61, 7.829, 6.505], [2.61, 13.045, 6.505], [0.002, 0.004, 6.503], [0.002, 5.221, 6.503], [0.002, 10.437, 6.503], [4.304, 3.931, 7.402], [4.304, 9.147, 7.402], [4.304, 14.364, 7.402], [0.915, 1.295, 7.402], [0.915, 6.512, 7.402], [0.915, 11.728, 7.402], [3.473, 1.25, 8.287], [3.473, 6.466, 8.287], [3.473, 11.683, 8.287], [1.745, 3.975, 8.285], [1.745, 9.191, 8.285], [1.745, 14.408, 8.285], [0.001, 2.611, 9.237], [0.001, 7.827, 9.237], [0.001, 13.044, 9.237], [2.61, 0.003, 9.245], [2.61, 5.219, 9.245], [2.61, 10.436, 9.245], [3.867, 4.403, 10.221], [3.867, 9.62, 10.221], [3.867, 14.836, 10.221], [1.349, 0.814, 10.221], [1.349, 6.03, 10.221], [1.349, 11.247, 10.221], [1.317, 3.458, 11.069], [1.341, 8.664, 11.114], [1.29, 13.862, 11.091], [3.906, 1.755, 11.054], [3.913, 7.021, 11.116], [3.904, 12.199, 11.104], [-0.003, -0.006, 12.128], [0.022, 5.242, 12.11], [0.01, 10.432, 12.172], [2.624, 2.616, 11.958], [2.628, 7.849, 12.052], [2.595, 13.033, 11.999], [1.836, 1.374, 12.961], [1.811, 6.554, 12.963], [1.837, 11.798, 13.034], [3.477, 3.836, 12.924], [3.417, 9.115, 13.038], [3.385, 14.308, 12.949], [0.884, 3.813, 14.16], [0.87, 9.05, 14.15], [0.711, 14.356, 14.149], [4.525, 1.259, 14.238], [4.358, 6.601, 14.154], [4.488, 11.702, 14.275], [2.547, 0.065, 14.691], [2.694, 5.133, 14.667], [2.603, 10.467, 14.826], [0.081, 2.581, 15.198], [0.111, 7.76, 15.148], [-0.179, 13.177, 15.174], [1.538, 1.594, 16.061], [1.433, 6.592, 15.664], [1.236, 12.263, 16.102], [3.796, 3.526, 15.728], [3.935, 8.808, 15.995], [3.427, 13.95, 15.6], [6.232, 14.04, 17.805], [7.186, 11.453, 17.83], [3.663, 14.09, 17.636], [4.512, 11.496, 17.879], [5.379, 8.877, 17.786], [6.256, 6.308, 17.668], [7.049, 3.687, 17.83], [7.966, 8.918, 17.763], [3.668, 6.258, 17.912], [4.481, 3.641, 17.705], [5.366, 16.694, 17.779], [8.006, 16.69, 17.821], [7.154, 15.394, 19.998], [8.013, 12.795, 20.031], [4.534, 15.389, 20.024], [5.396, 12.798, 20.023], [6.272, 10.174, 20.044], [7.11, 7.582, 20.022], [7.988, 4.959, 20.007], [3.657, 10.166, 20.031], [4.518, 7.566, 20.018], [5.387, 4.958, 20.046], [6.25, 2.363, 20.008], [3.657, 2.349, 20.014], [6.263, 14.09, 22.294], [7.133, 11.482, 22.294], [3.655, 14.09, 22.294], [4.524, 11.482, 22.294], [5.394, 8.873, 22.294], [6.263, 6.265, 22.294], [7.133, 3.657, 22.294], [8.002, 8.873, 22.294], [3.655, 6.265, 22.294], [4.524, 3.657, 22.294], [5.394, 16.698, 22.294], [8.002, 16.698, 22.294], [7.133, 15.394, 24.529], [8.002, 12.786, 24.529], [4.524, 15.394, 24.529], [5.394, 12.786, 24.529], [6.263, 10.177, 24.529], [7.133, 7.569, 24.529], [8.002, 4.961, 24.529], [3.655, 10.177, 24.529], [4.524, 7.569, 24.529], [5.394, 4.961, 24.529], [6.263, 2.353, 24.529], [3.655, 2.353, 24.529]]}, "notes_on_the_results": {"warnings": ["The ceramic's highest atom, from which the height is taken, is one O that stands 0.29 Å higher than the top of the bare face. It needn't have risen alone."]}, "run_times": ["search of a film's placings with PET-MAD (120 atoms): 98 s on 16 vCPUs (Intel Xeon).", "r²SCAN+rVV10 relaxation of a slab, 5 runs (48 to 120 atoms): 37 to 1,055 s each on 16 vCPUs (AMD EPYC, Intel Xeon).", "r²SCAN+rVV10 levels of a slab (120 atoms): 93 s on 16 vCPUs (AMD EPYC)."]}